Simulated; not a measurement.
{"formula": "WMo6Cr", "space_group": "P4/mmm", "property": "magnetic ground state among collinear orders", "method": {"name": "r²SCAN", "program": "dft", "known_error": "On metals of V to Ni other than oxides and halides in our tests, it told rightly whether a magnet has a net moment or is an antiferromagnet in 82 of 96, made strong magnets' net moments 14% too large on average, and gave moments to 13 of 22 that have no magnetic order. Its competing phases and elements may have used any of our builds. Put on one zero, their energies agreed within 0.13 meV per atom in nine of ten, but about one magnetic run in fifty ended in another state."}, "notes": ["The moments are spins alone, and a site's is that within a sphere whose radius is about 0.4 of its atom's shortest bond.", "A label such as Mo1 counts that element's sites, in the structure's order.", "The values with spin–orbit coupling rest on a further run, with no atom moved and the spins started along c. All the others leave it out.", "Moments that are too large can reverse the polarisation's sign, as they do in iron.", "r²SCAN puts the magnetic metals Cr, Fe and Co too low in energy beside many of their compounds, so one that has been made can seem unstable, most of all where that element is among its competing phases.", "In our tests r²SCAN made most magnetic metals' net moments too large, a few by over half. A weak moment can be several times too large, and even a large one may not be real."], "caution": "Some of these results are doubtful; see the notes after them.", "values": {"magnetic_order": "ferromagnetic", "kind_of_order_is_decided_in_this_method": true, "net_moment_μB_per_formula_unit": 0.39, "magnetisation_T": 0.037, "site_moments_μB": {"W": 0.13, "Mo1": 0.17, "Mo2": 0.22, "Mo3": -0.32, "Cr": 1.28}, "spin_polarisation_at_fermi_level_percent": -14, "with_spin_orbit": {"sizes_of_spin_moments_μB": {"Mo": {"from": 0.16, "to": 0.3}, "Cr": 1.28}, "net_spin_moment_μB_per_formula_unit": 0.42}, "without_it_on_the_same_k_points": {"sizes_of_spin_moments_μB": {"Mo": {"from": 0.16, "to": 0.31}, "Cr": 1.29}, "net_spin_moment_μB_per_formula_unit": 0.42}, "list_of_orders": [{"order": "parallel spins", "energy_meV_per_magnetic_atom": 0}, {"order": "spins opposed in all of the Cr–Cr pairs at 4.42 Å and all at 6.24 Å (0.9 μB on Cr)", "energy_meV_per_magnetic_atom": 51}, {"order": "spins opposed in half of the Cr–Cr pairs at 4.42 Å and none at 6.24 Å (0.6 μB on Cr)", "energy_meV_per_magnetic_atom": 60}, {"order": "spins opposed in none of the Cr–Cr pairs at 4.42 Å and half at 6.24 Å (0.8 μB on Cr)", "energy_meV_per_magnetic_atom": 61}]}, "structure": {"cell": {"a": 4.421, "c": 6.245}, "sites": [["W", "1a", 0, 0, 0], ["Mo", "1b", 0, 0, 0.5], ["Mo", "1c", 0.5, 0.5, 0], ["Mo", "4i", 0, 0.5, 0.2528], ["Cr", "1d", 0.5, 0.5, 0.5]], "relaxed_in": "r²SCAN", "starting_structure": "a calculated one from the Open Quantum Materials Database"}, "ground_state": {"method": "r²SCAN", "program": "dft", "energy_above_hull_meV_per_atom": 70}, "notes_on_the_results": {"notes": ["By their coarse meshes of k-points, the list's energies can be several meV off.", "The polarisation is averaged over about 0.1 eV, and is negative since it favours the minority spin.", "The opposed moments on Mo are too small to count in the order's name, and over 0.5 μB they would make it ferrimagnetic.", "This is the lowest state found from 14 collinear starts. The list's distances and energies, per Cr, are from rougher runs with fewer k-points, on the structure relaxed from parallel spins. With the two compared states relaxed and with the full k-points, the best other state, which has no moments, lies 34 meV per Cr higher. The list leaves out the state without moments, which lies at +65."]}}